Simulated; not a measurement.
{"material": "Ge/AlAs₀.₄₃₇₅P₀.₄₃₇₅Sb₀.₁₂₅ on Ge(110)", "family": "junctions between semiconductors of different families", "design": {"substrate": "Ge", "face": "110", "first": "Ge", "second": "AlAs0.4375P0.4375Sb0.125"}, "junction": "Ge/AlAs₀.₄₃₇₅P₀.₄₃₇₅Sb₀.₁₂₅ on Ge(110)", "substrate": "Ge", "face": "110", "method": "VASP. Each layer is strained to the substrate's lattice and relaxed in r²SCAN+rVV10. Its band edges are HSE06's, plus the shift that spin–orbit coupling gives the valence edge in r²SCAN. A superlattice of the two, relaxed in r²SCAN, lines them up. An alloy's conduction edge is the centre of its lowest unfolded valley. Its valence edge comes from the centre of its cell's three top levels, split again by the standard three-band formula, with its parents' calculated splitting under this strain and the cell's own strength of spin–orbit coupling.", "check_against_measurements": {"summary": "Against 14 measured junctions between families, the barrier for holes missed by 0.38 eV on average and by up to 0.75. Ten have germanium or its tin alloy as one side, six of them from one laboratory, and all ten steps came out too large in size. Only two join a III–V to a II–VI, and both came out about 0.2 eV too small. The other two, with silicon and copper chloride, came out 0.6 eV too small, and silicon-rich layers were left out of these rules after that was seen. Ten were measured on (001), where the offset depends on the interface's make-up, and all were calculated on (110). Barriers for electrons missed by 0.34 on average, their changes were no better than predicting none, and the gaps weren't scored.", "properties": {"barrier for holes": {"bar": "missed, with values 0.38 eV off on average against a bar of 0.34, though its error in a change is 0.17 where predicting no change has 0.49", "least_change_taken_as_resolved": "0.65 eV"}}, "failed": {"barrier for electrons": "an error in a change of 0.34 eV, against a bar of 0.17 and 0.33 for predicting no change"}}, "limits": "The atoms are at rest and the interfaces abrupt. Each layer is taken as coherent and uniform, whether or not it could be grown so. This method's gaps are mostly too small, by up to about 0.3 eV in cubic III–V compounds, 0.5 in cubic II–VI ones and 0.9 in ZnO, so it can close a narrow gap that is really open. Real interfaces between families mix and dope each other, which is left out. Against the centre of the top levels in cells of 256 atoms, in r²SCAN without spin–orbit coupling, an alloy's valence edge was mostly within 0.04 eV, but up to 0.12 too low in alloys of very unlike anions, whose highest, partly localised level lay up to 0.18 above it. The small cell also mixes the valleys, so the conduction edge can lie 0.3 eV above the cell's lowest level, and is then uncertain by about 0.1.", "definition": "A barrier is the step in energy that a carrier meets in passing from the first layer into the second, as the mean of the superlattice's two interfaces. For electrons it is the second layer's conduction edge less the first's, and for holes the first layer's valence edge less the second's.", "barriers_eV": {"HSE06": {"electrons": -0.127, "holes": 1.151}, "HSE06 with spin–orbit coupling": {"electrons": -0.127, "holes": 1.142}}, "alignment_as_calculated": "of type II, with electrons in the second layer and holes in the first, whose edges lie 0.59 eV apart (within the method's error of touching), though its smaller barrier is near enough to zero for the method's error to change the type", "first_layer": {"material": "Ge", "cell": "four atoms", "unstrained_a_by_Vegards_law_A": 5.65, "mean_strain_in_plane_percent": 0.0, "strain_along_growth_axis_percent": -0.0, "mean_tensile_stress_in_plane_GPa": -0.1, "mean_bond_lengths_A": {"Ge–Ge": 2.447}, "band_gap_eV": {"HSE06": 0.812, "HSE06 with spin–orbit coupling": 0.716}, "HSE06_valleys_above_conduction_edge_eV": {"L": [-0.0, -0.0, 0.0, 0.0], "Γ": [0.09], "Δ": [0.24, 0.24, 0.24], "X": [0.44, 0.44, 0.44]}, "r2SCAN_splitting_of_top_two_valence_bands_eV": 0.0, "structure_before_relaxing": {"cell_A": [[3.995, 0.0, 0.0], [0.0, 5.65, 0.0], [0.0, 0.0, 3.995]], "symbols": ["Ge", "Ge", "Ge", "Ge"], "positions_A": [[0.0, 0.0, 0.999], [0.0, 1.412, 2.996], [1.998, 2.825, 2.996], [1.998, 4.238, 0.999]]}, "structure_after_relaxing": {"cell_A": [[3.995, 0.0, 0.0], [0.0, 5.65, 0.0], [0.0, 0.0, 3.995]], "symbols": ["Ge", "Ge", "Ge", "Ge"], "positions_A": [[0.0, 0.0, 0.999], [0.0, 1.412, 2.996], [1.998, 2.825, 2.996], [1.998, 4.238, 0.999]]}}, "second_layer": {"material": "AlAs0.4375P0.4375Sb0.125", "cell": "one special quasirandom structure of 32 atoms", "unstrained_a_by_Vegards_law_A": 5.639, "mean_strain_in_plane_percent": 0.2, "strain_along_growth_axis_percent": -0.13, "mean_tensile_stress_in_plane_GPa": 0.4, "mean_bond_lengths_A": {"Al–As": 2.458, "Al–P": 2.392, "Al–Sb": 2.592}, "band_gap_eV": {"HSE06": 1.835, "HSE06 with spin–orbit coupling": 1.731}, "HSE06_valleys_above_conduction_edge_eV": {"X": [0.03, 0.0, 0.02], "Δ": [0.15, 0.16, 0.14], "L": [0.92, 0.89, 0.96, 0.9], "Γ": [1.09]}, "splitting_of_top_two_valence_bands_from_its_parents_under_this_strain_eV": 0.016, "small_cells_own_highest_level_above_the_valence_edge_eV": 0.09, "structure_before_relaxing": {"cell_A": [[7.99, 0.0, 0.0], [0.0, 11.3, 0.0], [0.0, 0.0, 7.965]], "symbols": ["Al", "As", "Al", "As", "Al", "P", "Al", "P", "Al", "As", "Al", "As", "Al", "As", "Al", "As", "Al", "Sb", "Al", "P", "Al", "P", "Al", "P", "Al", "As", "Al", "Sb", "Al", "P", "Al", "P"], "positions_A": [[0.0, 0.0, 0.996], [0.0, 1.412, 2.987], [1.998, 2.825, 2.987], [1.998, 4.238, 0.996], [0.0, 0.0, 4.978], [0.0, 1.412, 6.97], [1.998, 2.825, 6.97], [1.998, 4.238, 4.978], [0.0, 5.65, 0.996], [0.0, 7.062, 2.987], [1.998, 8.475, 2.987], [1.998, 9.888, 0.996], [0.0, 5.65, 4.978], [0.0, 7.062, 6.97], [1.998, 8.475, 6.97], [1.998, 9.888, 4.978], [3.995, 0.0, 0.996], [3.995, 1.412, 2.987], [5.993, 2.825, 2.987], [5.993, 4.238, 0.996], [3.995, 0.0, 4.978], [3.995, 1.412, 6.97], [5.993, 2.825, 6.97], [5.993, 4.238, 4.978], [3.995, 5.65, 0.996], [3.995, 7.062, 2.987], [5.993, 8.475, 2.987], [5.993, 9.888, 0.996], [3.995, 5.65, 4.978], [3.995, 7.062, 6.97], [5.993, 8.475, 6.97], [5.993, 9.888, 4.978]]}, "structure_after_relaxing": {"cell_A": [[7.99, 0.0, 0.0], [0.0, 11.3, 0.0], [0.0, 0.0, 7.964]], "symbols": ["Al", "As", "Al", "As", "Al", "P", "Al", "P", "Al", "As", "Al", "As", "Al", "As", "Al", "As", "Al", "Sb", "Al", "P", "Al", "P", "Al", "P", "Al", "As", "Al", "Sb", "Al", "P", "Al", "P"], "positions_A": [[0.091, 0.137, 0.942], [-0.0, 1.462, 3.023], [1.911, 2.969, 3.052], [1.992, 4.254, 0.955], [-0.041, 0.002, 5.038], [0.003, 1.469, 6.934], [1.993, 2.807, 6.903], [1.989, 4.26, 5.023], [-0.047, 5.631, 0.972], [0.004, 7.012, 3.017], [2.001, 8.467, 2.994], [1.976, 9.867, 0.956], [0.01, 5.568, 5.004], [0.004, 7.017, 6.941], [2.027, 8.391, 6.959], [1.988, 9.874, 5.013], [3.891, 0.06, 0.835], [3.997, 1.453, 3.012], [6.079, 2.991, 2.985], [6.002, 4.254, 0.952], [4.044, -0.076, 5.114], [3.994, 1.475, 6.918], [6.0, 2.832, 6.961], [6.001, 4.253, 5.015], [4.045, 5.644, 0.947], [3.992, 7.009, 3.016], [5.991, 8.431, 3.142], [6.002, 9.875, 0.973], [3.984, 5.582, 5.025], [3.991, 7.006, 6.939], [5.961, 8.354, 6.839], [6.008, 9.872, 5.028]]}}, "superlattice_before_relaxing": {"cell_A": [[7.99, 0.0, 0.0], [0.0, 11.3, 0.0], [0.0, 0.0, 31.909]], "symbols": ["Ge", "Ge", "Ge", "Ge", "Ge", "Ge", "Ge", "Ge", "Ge", "Ge", "Ge", "Ge", "Ge", "Ge", "Ge", "Ge", "Ge", "Ge", "Ge", "Ge", "Ge", "Ge", "Ge", "Ge", "Ge", "Ge", "Ge", "Ge", "Ge", "Ge", "Ge", "Ge", "Ge", "Ge", "Ge", "Ge", "Ge", "Ge", "Ge", "Ge", "Ge", "Ge", "Ge", "Ge", "Ge", "Ge", "Ge", "Ge", "Ge", "Ge", "Ge", "Ge", "Ge", "Ge", "Ge", "Ge", "Ge", "Ge", "Ge", "Ge", "Ge", "Ge", "Ge", "Ge", "Al", "As", "Al", "As", "Al", "P", "Al", "P", "Al", "As", "Al", "As", "Al", "As", "Al", "As", "Al", "Sb", "Al", "P", "Al", "P", "Al", "P", "Al", "As", "Al", "Sb", "Al", "P", "Al", "P", "Al", "As", "Al", "As", "Al", "P", "Al", "P", "Al", "As", "Al", "As", "Al", "As", "Al", "As", "Al", "Sb", "Al", "P", "Al", "P", "Al", "P", "Al", "As", "Al", "Sb", "Al", "P", "Al", "P"], "positions_A": [[7.99, 0.0, 0.999], [7.99, 1.412, 2.996], [1.998, 2.825, 2.996], [1.998, 4.238, 0.999], [7.99, 0.0, 4.994], [7.99, 1.412, 6.992], [1.998, 2.825, 6.992], [1.998, 4.238, 4.994], [7.99, 0.0, 8.989], [7.99, 1.412, 10.987], [1.998, 2.825, 10.987], [1.998, 4.238, 8.989], [7.99, 0.0, 12.984], [7.99, 1.412, 14.982], [1.998, 2.825, 14.982], [1.998, 4.238, 12.984], [7.99, 5.65, 0.999], [7.99, 7.062, 2.996], [1.998, 8.475, 2.996], [1.998, 9.888, 0.999], [7.99, 5.65, 4.994], [7.99, 7.062, 6.992], [1.998, 8.475, 6.992], [1.998, 9.888, 4.994], [7.99, 5.65, 8.989], [7.99, 7.062, 10.987], [1.998, 8.475, 10.987], [1.998, 9.888, 8.989], [7.99, 5.65, 12.984], [7.99, 7.062, 14.982], [1.998, 8.475, 14.982], [1.998, 9.888, 12.984], [3.995, 0.0, 0.999], [3.995, 1.412, 2.996], [5.993, 2.825, 2.996], [5.993, 4.238, 0.999], [3.995, 0.0, 4.994], [3.995, 1.412, 6.992], [5.993, 2.825, 6.992], [5.993, 4.238, 4.994], [3.995, 0.0, 8.989], [3.995, 1.412, 10.987], [5.993, 2.825, 10.987], [5.993, 4.238, 8.989], [3.995, 0.0, 12.984], [3.995, 1.412, 14.982], [5.993, 2.825, 14.982], [5.993, 4.238, 12.984], [3.995, 5.65, 0.999], [3.995, 7.062, 2.996], [5.993, 8.475, 2.996], [5.993, 9.888, 0.999], [3.995, 5.65, 4.994], [3.995, 7.062, 6.992], [5.993, 8.475, 6.992], [5.993, 9.888, 4.994], [3.995, 5.65, 8.989], [3.995, 7.062, 10.987], [5.993, 8.475, 10.987], [5.993, 9.888, 8.989], [3.995, 5.65, 12.984], [3.995, 7.062, 14.982], [5.993, 8.475, 14.982], [5.993, 9.888, 12.984], [0.091, 0.137, 16.923], [7.99, 1.462, 19.003], [1.911, 2.969, 19.033], [1.992, 4.254, 16.936], [7.95, 0.002, 21.018], [0.003, 1.469, 22.915], [1.993, 2.807, 22.883], [1.989, 4.26, 21.003], [7.943, 5.631, 16.953], [0.004, 7.012, 18.998], [2.001, 8.467, 18.974], [1.976, 9.867, 16.937], [0.01, 5.568, 20.985], [0.004, 7.017, 22.922], [2.027, 8.391, 22.94], [1.988, 9.874, 20.994], [3.891, 0.06, 16.816], [3.997, 1.453, 18.993], [6.079, 2.991, 18.965], [6.002, 4.254, 16.933], [4.044, 11.224, 21.095], [3.994, 1.475, 22.899], [6.0, 2.832, 22.942], [6.001, 4.253, 20.995], [4.045, 5.644, 16.928], [3.992, 7.009, 18.996], [5.991, 8.431, 19.122], [6.002, 9.875, 16.954], [3.984, 5.582, 21.005], [3.991, 7.006, 22.919], [5.961, 8.354, 22.819], [6.008, 9.872, 21.009], [0.091, 0.137, 24.887], [7.99, 1.462, 26.967], [1.911, 2.969, 26.997], [1.992, 4.254, 24.9], [7.95, 0.002, 28.982], [0.003, 1.469, 30.879], [1.993, 2.807, 30.847], [1.989, 4.26, 28.967], [7.943, 5.631, 24.917], [0.004, 7.012, 26.962], [2.001, 8.467, 26.938], [1.976, 9.867, 24.901], [0.01, 5.568, 28.949], [0.004, 7.017, 30.886], [2.027, 8.391, 30.904], [1.988, 9.874, 28.958], [3.891, 0.06, 24.78], [3.997, 1.453, 26.957], [6.079, 2.991, 26.93], [6.002, 4.254, 24.897], [4.044, 11.224, 29.059], [3.994, 1.475, 30.863], [6.0, 2.832, 30.906], [6.001, 4.253, 28.959], [4.045, 5.644, 24.892], [3.992, 7.009, 26.96], [5.991, 8.431, 27.086], [6.002, 9.875, 24.918], [3.984, 5.582, 28.969], [3.991, 7.006, 30.884], [5.961, 8.354, 30.784], [6.008, 9.872, 28.973]]}, "superlattice_after_relaxing": {"cell_A": [[7.99, 0.0, 0.0], [0.0, 11.3, 0.0], [0.0, 0.0, 31.909]], "symbols": ["Ge", "Ge", "Ge", "Ge", "Ge", "Ge", "Ge", "Ge", "Ge", "Ge", "Ge", "Ge", "Ge", "Ge", "Ge", "Ge", "Ge", "Ge", "Ge", "Ge", "Ge", "Ge", "Ge", "Ge", "Ge", "Ge", "Ge", "Ge", "Ge", "Ge", "Ge", "Ge", "Ge", "Ge", "Ge", "Ge", "Ge", "Ge", "Ge", "Ge", "Ge", "Ge", "Ge", "Ge", "Ge", "Ge", "Ge", "Ge", "Ge", "Ge", "Ge", "Ge", "Ge", "Ge", "Ge", "Ge", "Ge", "Ge", "Ge", "Ge", "Ge", "Ge", "Ge", "Ge", "Al", "As", "Al", "As", "Al", "P", "Al", "P", "Al", "As", "Al", "As", "Al", "As", "Al", "As", "Al", "Sb", "Al", "P", "Al", "P", "Al", "P", "Al", "As", "Al", "Sb", "Al", "P", "Al", "P", "Al", "As", "Al", "As", "Al", "P", "Al", "P", "Al", "As", "Al", "As", "Al", "As", "Al", "As", "Al", "Sb", "Al", "P", "Al", "P", "Al", "P", "Al", "As", "Al", "Sb", "Al", "P", "Al", "P"], "positions_A": [[7.99, 0.036, 0.952], [7.992, 1.507, 2.931], [2.002, 2.925, 2.969], [2.007, 4.226, 0.906], [7.991, 0.089, 4.938], [7.991, 1.505, 6.944], [1.998, 2.92, 6.964], [1.995, 4.329, 4.967], [7.989, 0.093, 8.948], [7.988, 1.495, 10.958], [1.999, 2.901, 10.959], [1.997, 4.327, 8.968], [7.987, 0.117, 12.984], [8.011, 1.492, 15.02], [1.994, 2.915, 14.914], [2.0, 4.343, 12.934], [7.99, 5.626, 1.035], [7.992, 7.153, 2.955], [1.996, 8.583, 2.961], [2.014, 9.921, 0.913], [7.991, 5.745, 4.956], [7.991, 7.149, 6.956], [1.997, 8.562, 6.973], [1.996, 9.97, 4.974], [7.991, 5.743, 8.955], [7.987, 7.164, 10.944], [1.997, 8.578, 10.98], [1.997, 9.979, 8.97], [7.995, 5.735, 12.921], [7.993, 7.055, 14.954], [1.987, 8.478, 14.915], [2.0, 10.001, 12.987], [3.997, 0.065, 1.004], [3.994, 1.513, 2.973], [5.99, 2.921, 2.967], [5.985, 4.229, 0.904], [3.996, 0.08, 4.954], [3.995, 1.505, 6.944], [5.992, 2.92, 6.974], [5.996, 4.328, 4.969], [3.996, 0.09, 8.936], [3.997, 1.496, 10.93], [5.991, 2.91, 10.99], [5.993, 4.328, 8.984], [3.998, 0.125, 12.943], [3.975, 1.495, 14.966], [5.997, 2.897, 15.004], [5.989, 4.335, 12.995], [3.998, 5.673, 0.967], [3.994, 7.161, 2.931], [5.996, 8.578, 2.96], [5.977, 9.925, 0.925], [3.995, 5.741, 4.936], [3.995, 7.148, 6.945], [5.994, 8.56, 6.957], [5.996, 9.97, 4.965], [3.995, 5.744, 8.955], [3.999, 7.164, 10.952], [5.993, 8.584, 10.942], [5.993, 9.98, 8.942], [3.989, 5.748, 12.945], [3.99, 7.058, 15.0], [5.999, 8.426, 14.8], [5.99, 9.998, 12.938], [0.105, 0.074, 17.021], [7.986, 1.383, 19.093], [1.909, 2.877, 19.069], [1.98, 4.245, 17.008], [7.949, -0.084, 21.082], [0.003, 1.385, 22.965], [1.993, 2.72, 22.918], [1.992, 4.173, 21.039], [7.938, 5.633, 16.961], [-0.0, 6.924, 19.059], [1.998, 8.355, 19.025], [1.962, 9.781, 17.008], [0.008, 5.475, 21.034], [0.003, 6.939, 22.96], [2.028, 8.313, 22.963], [1.99, 9.798, 21.02], [3.872, -0.039, 16.857], [4.0, 1.368, 19.029], [6.082, 2.907, 19.005], [6.014, 4.228, 17.005], [4.044, 11.148, 21.138], [3.994, 1.389, 22.95], [6.0, 2.743, 22.971], [5.998, 4.166, 21.034], [4.05, 5.599, 17.003], [3.995, 6.925, 19.083], [5.992, 8.337, 19.159], [6.01, 9.816, 16.996], [3.986, 5.494, 21.07], [3.992, 6.93, 22.966], [5.96, 8.277, 22.853], [6.006, 9.794, 21.038], [0.092, 0.053, 24.927], [7.992, 1.39, 26.992], [1.91, 2.9, 27.019], [1.993, 4.174, 24.922], [7.948, -0.102, 28.978], [-0.008, 1.352, 30.866], [1.997, 2.699, 30.86], [1.987, 4.181, 28.994], [7.943, 5.547, 24.949], [0.006, 6.924, 26.997], [2.001, 8.374, 26.939], [1.978, 9.786, 24.919], [0.005, 5.495, 28.996], [-0.007, 7.002, 30.92], [2.044, 8.355, 30.916], [1.984, 9.783, 28.935], [3.891, -0.019, 24.835], [3.996, 1.382, 27.017], [6.081, 2.914, 26.924], [6.001, 4.175, 24.905], [4.042, 11.111, 29.095], [4.005, 1.346, 30.909], [5.995, 2.722, 30.841], [6.004, 4.176, 28.935], [4.045, 5.56, 24.924], [3.99, 6.922, 26.988], [5.99, 8.333, 27.12], [6.002, 9.793, 24.958], [3.991, 5.499, 28.995], [4.005, 6.977, 30.879], [5.949, 8.391, 30.912], [6.011, 9.778, 28.997]]}, "run_times": ["r²SCAN+rVV10 relaxation of a strained layer in VASP, 2 runs (4 to 32 atoms): 65 to 1,302 s each on 16 vCPUs (AMD EPYC, Intel Xeon).", "r²SCAN and HSE06 levels of a strained layer in VASP, 2 runs (4 to 32 atoms): 246 to 636 s each on 16 vCPUs (AMD EPYC, Intel Xeon).", "r²SCAN levels of a strained layer, without and with spin–orbit coupling, in VASP, 2 runs (4 to 32 atoms): 62 to 236 s each on 16 vCPUs (AMD EPYC, Intel Xeon).", "r²SCAN relaxation of the superlattice in VASP (128 atoms): 1,829 s on 60 vCPUs (AMD EPYC)."]}